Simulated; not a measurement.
{"formula": "Pd7Ga3", "space_group": "C2/m", "property": "plasma frequency and Fermi velocity", "method": {"name": "r²SCAN", "program": "The DFT code and BoltzTraP2 26.3.1", "known_error": "In our tests on 28 metals, its plasma frequencies missed the measured ones by 13% in the median and were mostly too high, most of all in the magnets Fe and FeSn, at 1.7 and 2.6 times the measured."}, "notes": ["BoltzTraP2 interpolated the bands from 1130 irreducible k-points. The sums over the Fermi surface are at 300 K, without spin–orbit coupling. The plasma frequency is Drude's, unscreened. All electrons are taken to have one mean free path λ, which isn't calculated. Correlations that make electrons heavier are left out."], "structure": {"cell": {"a": 13.595, "b": 4.078, "c": 5.472, "beta": 105.09}, "sites": [["Pd", "2a", 0, 0, 0], ["Pd", "4i", 0.2059, 0, 0.6385], ["Pd", "4i", 0.3736, 0, 0.1123], ["Pd", "4i", 0.4183, 0, 0.6429], ["Ga", "2c", 0, 0, 0.5], ["Ga", "4i", 0.1911, 0, 0.1643]], "relaxed_in": "r²SCAN", "starting_structure": "a calculated one from the Materials Project"}, "values": {"plasma_frequency_eV": 3.81, "rms_fermi_velocity_1e5_m_per_s": 5.35, "resistivity_times_mean_free_path_1e-16_ohm_m2": 19.5, "lowest_plasma_frequency_eV": 2.8, "highest_plasma_frequency_eV": 4.5, "resistivity_times_mean_free_path_along_best_axis_1e-16_ohm_m2": 15.4, "resistivity_times_mean_free_path_along_worst_axis_1e-16_ohm_m2": 32.0}, "ground_state": {"method": "r²SCAN", "program": "dft", "energy_above_hull_meV_per_atom": 1, "magnetic_order": "none"}, "notes_on_the_results": {"notes": ["The plasma frequency is 4.50 eV normal to the bc plane, 3.94 along b and 2.80 along c, with a root mean square of 3.81.", "The resistivity times λ is 15.4 × 10⁻¹⁶ Ω m² at 2° from the normal to the bc plane, 17.2 along b and 32.0 at 2° from c, with a harmonic mean of 19.5."]}, "run_times": {"this_property": ["r²SCAN single point with band energies, 6 runs (10 atoms, 315 k-points): from 17 s (bands at 152 k-points) to 40 s (bands at 565 k-points) on 16 vCPUs, summing to 2.6 min.", "BoltzTraP2, band interpolation and Boltzmann transport, 3 runs (10 atoms, 5 bands): from 5 s (152 irreducible k-points) to 9 s (1,130 irreducible k-points) on 4 vCPUs (Intel Xeon), summing to 19 s.", "Together these used 43 vCPU-minutes."]}}